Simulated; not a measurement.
{"formula": "CeSiBO5", "space_group": "P3_1", "property": "band gap", "method": {"name": "HSE06, without phonons or spin–orbit coupling", "program": "dft", "known_error": "We have no test on such magnets, and in our tests on 44 magnetic insulators of 3d metals HSE06 missed the measured gap by 0.7 eV on average."}, "notes": ["The remaining notes are on the crystal's structure and ground state.", "r²SCAN+U can choose the wrong magnetic order, or give one to a crystal that really has none."], "caution": "The crystal's structure or ground state is in some doubt; see the notes after the results.", "structure": {"cell": {"a": 6.858, "c": 6.698}, "sites": [["Ce", "3a", 0.0006, 0.412, 0], ["Si", "3a", 0.0018, 0.4168, 0.4989], ["B", "3a", -0.0141, 0.8852, 0.0264], ["O", "3a", -0.0057, 0.0535, 0.8912], ["O", "3a", 0.14, 0.3315, 0.3524], ["O", "3a", 0.1484, 0.6035, 0.6631], ["O", "3a", 0.3486, 0.1538, 0.3084], ["O", "3a", 0.5275, 0.3913, 0.6718]], "relaxed_in": "r²SCAN+U (U = 1 eV on Ce)", "starting_structure": "a measured one from the Crystallography Open Database"}, "values": {"band_gap_eV": 4.69, "gap_type": "direct", "valence_top_at": "A", "conduction_bottom_at": "A", "least_direct_gap_eV": 4.69, "sizes_of_the_largest_moments_within_atomic_spheres_μB": {"Ce": 0.95}}, "ground_state": {"method": "r²SCAN+U", "program": "dft", "energy_above_hull_meV_per_atom": 0, "band_gap_eV": 1.97, "magnetic_order": "ferromagnetic", "kind_of_order_is_decided_in_this_method": false}, "notes_on_the_results": {"notes": ["Both edges belong to the majority spin.", "The valence bands are as high at L, to within 0.01 eV.", "The remaining notes are on the crystal's structure and ground state.", "The magnetic order is undecided, since the lowest states are too close to rank with confidence."]}, "run_times": {"this_property": ["HSE06 single point with band energies (24 atoms, 3×3×3 k-mesh, bands at 4 k-points, spin-polarised): 4.8 min on 16 vCPUs (AMD EPYC)."]}}